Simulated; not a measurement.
{"material": "amorphous Ta₇₂Hf₁₅Zr₁₃ oxide", "family": "amorphous high-κ oxides", "design": {"base": "Ta", "second": "Hf", "second_percent": 15, "third": "Zr", "third_percent": 13, "fourth": null, "fourth_percent": 0, "nitrogen": 0}, "nominal_atomic_percent": {"Hf": 4.46, "O": 70.24, "Ta": 21.43, "Zr": 3.87}, "method": "The learned potential PET-MAD-S 1.6 cooled 6 melts of about 102 atoms (starting temperature 4200 to 4400 K) at 92 to 97 K/ps, with its pressure corrected to DFT's, to 45% of their starting temperature, and then to 300 K in a few ps. r²SCAN+rVV10 then relaxed each glass's atoms and volume at 0 K. Springs kept the hot anions from pairing. So fast a quench leaves more disorder than a real glass has, and the composition may really crystallise or unmix. VASP then calculated the cells in r²SCAN+rVV10 at one k-point, without spin. A learned potential proposes how the ions follow a strain or a field, and directions in which it slides are pinned. That can leave one cell's modulus a fifth too high. The moduli are Voigt's averages, an upper bound. Neighbours are counted within 1.32 times the cation's usual distance to its three nearest anions, and their means are over the cations. The mean bond length averages each kind of bond's median. The formation energy is from the elements' crystals and molecules, with no correction. The electrons' responses are plain r²SCAN's. The spectrum is of independent electrons on a finer mesh, with the empty bands raised by HSE06's shift. Tauc's line is fitted where α is 30,000 to 200,000 per cm, and no gap is given where it ends well below the cells' lowest transitions. The index is at 633 nm, from ε∞ in a finite field, with that spectrum's dispersion.", "check_against_measurements": {"summary": "Against measurements on dense films and bulk glasses of oxides and oxynitrides, this method's mean error, and its root-mean-square error in a change, were: density 1% low and 5% (45 cases); Young's modulus 18% low and 21% (29 cases); index 1% high and 3% (34 cases); dielectric constant κ 3% low and 37% (76 cases); Tauc gap 13% low and 23% (31 cases, and 1 with no value). Over amorphous materials of all sorts, they were 1% high and 2% for 50 bond lengths, and 1% high and 13% for 53 coordination numbers. No formation energy or thermal conductivity was compared.", "properties": {"density": {"bar": "met", "least_change_taken_as_resolved": "12%"}, "Young's modulus": {"bar": "missed, with an error in a change of 21% (23% among films), against a bar of 11% and 64% for predicting no change", "least_change_taken_as_resolved": "26%"}, "refractive index": {"bar": "missed, with an error in a change of 4.1% among films, against a bar of 3.5% and 19% for predicting no change", "least_change_taken_as_resolved": "7%"}, "dielectric constant κ": {"bar": "missed, with an error in a change of 37% (45% among films), against a bar of 15% and 90% for predicting no change", "least_change_taken_as_resolved": "57%"}, "Tauc gap": {"bar": "missed, with an error in a change of 23%, against a bar of 9% and 39% for predicting no change", "least_change_taken_as_resolved": "26%"}, "mean bond length": {"bar": "missed, with an error in a change of 2.7% among films, against a bar of 2% and 22% for predicting no change", "least_change_taken_as_resolved": "4%"}, "mean coordination number": {"bar": "missed, with an error in a change of 13% (15% among films), against a bar of 10% and 69% for predicting no change", "least_change_taken_as_resolved": "17%"}}}, "density_g_per_cm3": {"mean": 7.594, "standard_error": 0.119, "cells": 6}, "youngs_modulus_gpa": {"mean": 111.42, "standard_error": 5.439, "cells": 6}, "refractive_index": {"mean": 2.093, "standard_error": 0.02, "cells": 4}, "static_dielectric_constant": {"mean": 18.124, "standard_error": 1.12, "cells": 4}, "tauc_gap_ev": {"mean": 4.792, "standard_error": 0.064, "cells": 4}, "mean_coordination": {"mean": 5.891, "standard_error": 0.06, "cells": 6}, "mean_bond_length_angstrom": {"mean": 2.006, "standard_error": 0.004, "cells": 6}, "formation_energy_ev_per_atom": {"mean": -3.194, "standard_error": 0.005, "cells": 6}, "neighbours": {"Hf": {"O": {"number": 6.407, "median_distance_angstrom": 2.102}}, "O": {"Hf": {"number": 0.4, "median_distance_angstrom": 2.102}, "Ta": {"number": 1.729, "median_distance_angstrom": 1.958}, "Zr": {"number": 0.366, "median_distance_angstrom": 2.131}}, "Ta": {"O": {"number": 5.659, "median_distance_angstrom": 1.958}}, "Zr": {"O": {"number": 6.583, "median_distance_angstrom": 2.131}}}, "spectrum": {"note": "Near and below the gap it includes the defect states that so fast a quench leaves.", "photon_energy_ev": [3.8, 4.3, 4.8, 5.3, 5.8, 6.3, 6.8, 7.3, 7.8], "epsilon_2": [0.0, 0.0, 0.052, 0.652, 2.419, 4.404, 5.427, 5.432, 5.198]}, "notes_on_the_results": {"remarks": ["HSE06's highest filled and lowest empty levels at Γ, which may be a defect's, lie 4.69, 4.63, 4.62, 4.96 eV apart in the cells. It puts the six levels on each side of the gap 1.06 eV further apart, on average, than r²SCAN does.", "Tauc's line is fitted to the cells' mean r²SCAN spectrum of independent electrons, raised by that much, where α is 30,000 to 200,000 cm⁻¹. α first reaches 10,000 cm⁻¹ at 4.95 eV and 100,000 cm⁻¹ at 5.45 eV.", "The cells' own indices are 2.127, 2.063, 2.127, 2.053, and those cells' mean density is 7.448 g/cm³."]}, "run_times": ["melt and quench on the learned potential PET-MAD-S 1.6, 6 runs (101 to 104 atoms): 7,560 to 8,219 s each on 4 vCPUs (AMD EPYC).", "r²SCAN+rVV10 relaxation in VASP, 6 runs (101 to 104 atoms): 280 to 1,608 s each on 16 vCPUs (AMD EPYC, Intel Xeon).", "r²SCAN response to a field in VASP, 4 runs (101 to 104 atoms): 1,202 to 1,529 s each on 16 vCPUs (Intel Xeon).", "r²SCAN+rVV10 force constants in VASP, 4 runs (101 to 104 atoms): 557 to 883 s each on 16 vCPUs (AMD EPYC, Intel Xeon).", "r²SCAN+rVV10 elastic constants in VASP, 6 runs (101 to 104 atoms): 881 to 1,257 s each on 16 vCPUs (AMD EPYC, Intel Xeon).", "HSE06 levels in VASP, 4 runs (101 to 104 atoms): 236 to 332 s each on 16 vCPUs (AMD EPYC, Intel Xeon).", "r²SCAN optical spectrum in VASP, 4 runs (101 to 104 atoms): 608 to 1,270 s each on 16 vCPUs (AMD EPYC, Intel Xeon)."]}